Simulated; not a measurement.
{"material": "amorphous SiO₂/largely crystalline HfO₂ with an oxide layer of 50% La and 50% Lu", "family": "dipole layers between amorphous silica and largely crystalline hafnia", "design": {"dopant": "La", "codopant": "Lu", "share": 50}, "added_cations_1e14_per_cm2": {"La": 3.63, "Lu": 3.63}, "method": "Learned potentials made this structure. NEP89 quenched the two films, and PET-MAD relaxed them, and then, with every mass set to 25 u, melted the middle of the stack at 5000 K, held it at 3200 K for 4.5 ps, cooled it to 1400 K in 9 ps and then to 100 K, and relaxed it. r²SCAN at 500 eV (PAW, Γ point, dipole correction) then relaxed it for up to 12 steps, towards 0.12 eV/Å. Atoms tagged 0 stayed where the potentials put them, and those tagged 2 moved as one body. The undoped stacks' and crystalline oxides' values were calculated beforehand in the DFT code, with the same PAW files. A threshold shift is the vacuum step of a blank, which is the same stack with a layer of HfO₂, less this stack's.", "check_against_measurements": "This method missed its check: for six elements, differences between mean shifts were 0.32 V off, where 0.25 was allowed and predicting no change gives 0.44. That supports a large change's direction, and not its size. The other quantities are unchecked. No measured shift was compared for Lu.", "limits": "There is no silicon channel, gate metal or fixed charge, and the layer was put at the interface by hand. The potentials have no explicit long-range electrostatics. PET-MAD's energies favour large dipoles more than r²SCAN's do, so it probably exaggerates differences between layers. The slab's free faces can set its gap. The melt's height is fixed by an assumed volume for each oxide, which the added thickness mostly repeats.", "note": "This is one small glass. Its step scatters from glass to glass by 0.6 to 1.2 V, depending on the layer, so only the mean of many is a prediction. A state's shares are as the DFT code divides it among the atoms, and another division would give other shares.", "zero_of_the_shifts": "The blank only adds HfO₂ to HfO₂, which should shift nothing, yet its vacuum step lies 0.26 ± 0.05 V from that of the stack with no layer, for an unknown cause. So the zero of these shifts is unsure by about that much, and those from the blank were mostly more negative than the measured ones.", "threshold_shift_of_all_cells_V": {"mean": -0.413, "standard_error": 0.068, "cells": 128, "mean_from_the_stack_with_no_layer": -0.148}, "r2SCAN": {"vacuum_step_hafnia_less_silica_eV": -1.912, "slab_gap_eV": 3.661, "highest_filled_state_shares": {"O": 0.95, "Si": 0.02, "Hf": 0.0, "La": 0.03, "Lu": 0.0}, "lowest_empty_state_shares": {"O": 0.41, "Si": 0.0, "Hf": 0.59, "La": 0.0, "Lu": 0.0}, "threshold_shift_V": 0.996, "largest_force_left_eV_per_angstrom": 0.117, "dopants": {"La": {"effective_coordination_number": 4.5, "oxygen_bond_angstrom": 2.387, "share_of_its_oxygens_on_Si": 0.71, "share_of_its_oxygens_on_Hf": 0.53}, "Lu": {"effective_coordination_number": 5.87, "oxygen_bond_angstrom": 2.232, "share_of_its_oxygens_on_Si": 0.29, "share_of_its_oxygens_on_Hf": 0.86}}, "Si_O_Si_bridges": 37, "oxygens_on_one_Si": 22, "O_O_bonds": 0}, "structure_from_the_learned_potentials": {"cell_angstrom": [10.5, 10.5, 30.0], "elements": "O O O O O O O O O O Si O O Si O Si O Si Si Si O O Si O Si Si O O O O O O O O O Si Si Si Si O O O O Si Si Si Si O O O O O O Si O Si Si Si O Si Si O O O Si O O O O O O O O O Hf O O Hf O O O O Hf Hf O Hf Hf O O O O O O O Hf Hf Hf O O O Hf O O O O Hf O O O O O Hf Hf O O O O Hf O O O Hf Hf O O Hf Hf O O O Hf O Hf O O Hf Hf O Hf O Hf O O O O La O Lu O O O Lu Lu La Lu O La O O La O O O O", "tags": "11111101011001100110110011000111111010000000110010101101010001010100000021221212222211112112111112211221111222121222221121212211222221111121221111111111111111111111", "positions_angstrom": [[0.29, 5.024, 13.756], [4.426, 8.183, 15.582], [1.072, 7.472, 12.552], [2.592, 2.078, 11.553], [10.129, 5.387, 11.39], [2.823, 6.734, 17.309], [4.453, 9.65, 7.069], [8.555, 1.709, 19.222], [8.537, 1.467, 6.621], [8.354, 7.109, 10.948], [3.9, 5.597, 12.234], [7.376, 3.233, 5.308], [0.946, 4.693, 7.31], [5.76, 10.172, 12.453], [5.655, 0.18, 10.899], [6.876, 3.673, 9.231], [5.668, 2.308, 6.833], [6.871, 4.439, 15.417], [1.244, 2.068, 10.687], [7.638, 4.477, 6.349], [7.703, 4.603, 10.33], [6.969, 2.122, 9.734], [7.037, 1.801, 6.093], [3.736, 7.984, 9.128], [9.968, 1.146, 19.843], [10.126, 10.198, 9.848], [4.227, 7.091, 6.722], [0.634, 2.072, 6.901], [2.06, 8.692, 7.203], [7.771, 9.919, 18.67], [6.288, 8.38, 10.18], [4.563, 6.604, 11.138], [7.003, 5.174, 13.952], [6.404, 7.863, 20.72], [9.647, 8.97, 16.87], [10.15, 5.696, 7.333], [5.026, 1.951, 16.458], [1.544, 3.213, 7.639], [5.978, 0.838, 9.48], [6.539, 0.26, 5.716], [0.088, 8.867, 9.035], [5.784, 6.479, 8.698], [7.687, 3.846, 7.847], [4.573, 2.698, 7.959], [7.674, 8.568, 10.999], [5.07, 7.367, 9.839], [0.469, 8.68, 7.453], [9.09, 5.178, 6.208], [6.024, 0.994, 13.296], [5.279, 3.87, 8.873], [7.075, 9.031, 12.484], [10.352, 9.984, 6.677], [0.858, 0.408, 10.611], [8.203, 8.778, 17.516], [9.738, 0.863, 8.808], [0.841, 5.892, 12.46], [5.798, 6.813, 7.091], [8.94, 5.715, 10.332], [4.536, 1.378, 8.915], [9.944, 0.983, 7.207], [3.575, 8.362, 7.539], [6.908, 8.542, 16.562], [6.461, 5.6, 6.262], [8.759, 9.713, 10.627], [6.073, 9.755, 6.932], [2.857, 10.46, 20.865], [9.519, 5.755, 8.827], [6.605, 8.215, 6.78], [3.15, 3.108, 7.298], [6.627, 10.364, 8.348], [1.504, 2.949, 9.227], [10.481, 7.232, 6.936], [4.677, 1.319, 22.875], [1.503, 9.584, 15.224], [1.174, 8.04, 24.264], [1.172, 9.294, 22.681], [4.554, 5.214, 19.039], [6.423, 5.455, 23.164], [5.936, 0.612, 16.876], [1.177, 6.568, 22.877], [6.423, 4.08, 24.634], [8.171, 9.296, 22.682], [9.924, 5.457, 23.164], [4.676, 2.788, 24.266], [10.435, 2.539, 20.492], [1.297, 3.998, 20.626], [4.828, 9.264, 17.17], [9.906, 8.004, 20.685], [8.174, 6.571, 22.874], [8.19, 7.613, 18.704], [2.952, 2.731, 20.232], [1.177, 4.042, 22.684], [6.228, 2.648, 20.202], [4.742, 7.931, 18.727], [1.832, 0.994, 15.858], [2.942, 6.5, 19.261], [1.157, 9.104, 20.499], [2.926, 1.64, 24.692], [2.924, 4.081, 24.643], [8.197, 5.02, 18.954], [4.687, 3.922, 20.554], [9.919, 1.642, 24.692], [2.926, 6.892, 24.692], [0.776, 0.324, 19.234], [1.894, 6.926, 15.122], [3.694, 5.967, 15.694], [1.356, 5.151, 19.012], [6.424, 9.332, 24.64], [8.175, 1.324, 22.866], [4.674, 6.57, 22.873], [10.398, 6.378, 16.978], [9.922, 0.206, 23.165], [2.879, 1.127, 18.918], [6.423, 6.889, 24.691], [9.924, 6.892, 24.69], [4.68, 9.295, 22.679], [4.671, 4.043, 22.683], [2.924, 0.206, 23.164], [2.963, 5.217, 21.079], [6.361, 5.12, 21.024], [1.173, 1.318, 22.881], [4.689, 9.051, 20.585], [4.676, 8.04, 24.264], [10.036, 5.108, 21.024], [2.924, 9.333, 24.633], [8.174, 2.79, 24.26], [6.502, 1.057, 19.051], [5.866, 5.616, 16.15], [8.174, 4.048, 22.678], [6.429, 1.639, 24.689], [8.173, 8.04, 24.265], [9.923, 4.083, 24.636], [6.426, 0.203, 23.164], [1.242, 7.962, 18.812], [5.863, 3.075, 15.619], [1.034, 7.956, 16.677], [8.088, 8.932, 20.568], [2.893, 4.257, 15.501], [1.174, 2.791, 24.269], [2.943, 7.937, 20.723], [2.925, 5.453, 23.169], [9.919, 9.333, 24.637], [2.98, 10.155, 17.383], [4.756, 4.278, 12.312], [0.615, 2.19, 14.859], [4.112, 2.367, 13.126], [3.777, 1.483, 15.472], [8.244, 3.691, 20.51], [4.491, 9.311, 12.956], [1.704, 2.061, 17.532], [4.569, 2.291, 18.004], [2.588, 8.388, 13.728], [9.924, 6.334, 19.132], [6.335, 7.408, 14.346], [6.464, 6.267, 19.14], [10.461, 2.65, 11.507], [0.641, 4.341, 16.082], [9.676, 0.023, 21.011], [4.086, 6.478, 13.641], [9.35, 3.33, 13.231], [6.543, 10.47, 20.934], [4.765, 10.473, 19.14], [8.392, 3.969, 15.713], [2.314, 5.283, 12.007]]}, "structure_after_r2SCAN": {"cell_angstrom": [10.5, 10.5, 30.0], "elements": "O O O O O O O O O O Si O O Si O Si O Si Si Si O O Si O Si Si O O O O O O O O O Si Si Si Si O O O O Si Si Si Si O O O O O O Si O Si Si Si O Si Si O O O Si O O O O O O O O O Hf O O Hf O O O O Hf Hf O Hf Hf O O O O O O O Hf Hf Hf O O O Hf O O O O Hf O O O O O Hf Hf O O O O Hf O O O Hf Hf O O Hf Hf O O O Hf O Hf O O Hf Hf O Hf O Hf O O O O La O Lu O O O Lu Lu La Lu O La O O La O O O O", "tags": "11111101011001100110110011000111111010000000110010101101010001010100000021221212222211112112111112211221111222121222221121212211222221111121221111111111111111111111", "positions_angstrom": [[0.338, 4.97, 13.706], [4.497, 8.14, 15.441], [1.108, 7.396, 12.449], [2.579, 2.047, 11.524], [10.148, 5.343, 11.353], [2.882, 6.773, 17.166], [4.453, 9.65, 7.069], [8.62, 1.722, 19.031], [8.537, 1.467, 6.621], [8.366, 7.094, 10.933], [3.944, 5.527, 12.149], [7.376, 3.233, 5.308], [0.946, 4.693, 7.31], [5.795, 10.117, 12.435], [5.677, 0.195, 10.909], [6.876, 3.673, 9.231], [5.668, 2.308, 6.833], [6.925, 4.397, 15.334], [1.237, 2.054, 10.656], [7.638, 4.477, 6.349], [7.703, 4.599, 10.326], [6.971, 2.12, 9.727], [7.037, 1.801, 6.093], [3.736, 7.984, 9.128], [10.029, 1.145, 19.647], [10.132, 10.197, 9.839], [4.227, 7.091, 6.722], [0.634, 2.072, 6.901], [2.06, 8.692, 7.203], [7.82, 9.937, 18.49], [6.295, 8.39, 10.163], [4.568, 6.604, 11.108], [7.095, 5.122, 13.869], [6.471, 7.866, 20.55], [9.729, 9.012, 16.736], [10.15, 5.696, 7.333], [5.047, 1.936, 16.28], [1.544, 3.213, 7.639], [5.978, 0.838, 9.48], [6.539, 0.26, 5.716], [0.088, 8.867, 9.035], [5.784, 6.479, 8.698], [7.687, 3.846, 7.847], [4.573, 2.698, 7.959], [7.696, 8.553, 10.961], [5.074, 7.377, 9.824], [0.469, 8.68, 7.453], [9.09, 5.178, 6.208], [6.051, 0.892, 13.342], [5.279, 3.87, 8.873], [7.115, 9.008, 12.454], [10.352, 9.984, 6.677], [0.875, 0.394, 10.585], [8.273, 8.803, 17.347], [9.738, 0.863, 8.808], [0.88, 5.814, 12.4], [5.798, 6.813, 7.091], [8.949, 5.691, 10.327], [4.536, 1.378, 8.915], [9.944, 0.983, 7.207], [3.575, 8.362, 7.539], [6.981, 8.544, 16.396], [6.461, 5.6, 6.262], [8.763, 9.718, 10.616], [6.073, 9.755, 6.932], [2.915, 10.465, 20.682], [9.519, 5.755, 8.827], [6.605, 8.215, 6.78], [3.15, 3.108, 7.298], [6.627, 10.364, 8.348], [1.504, 2.949, 9.227], [10.481, 7.232, 6.936], [4.735, 1.318, 22.684], [1.556, 9.54, 15.069], [1.233, 8.039, 24.073], [1.23, 9.293, 22.49], [4.597, 5.214, 18.851], [6.481, 5.454, 22.973], [5.973, 0.61, 16.694], [1.235, 6.567, 22.685], [6.481, 4.079, 24.443], [8.229, 9.295, 22.49], [9.982, 5.456, 22.973], [4.734, 2.787, 24.075], [10.511, 2.532, 20.297], [1.362, 3.991, 20.434], [4.887, 9.249, 16.991], [9.959, 8.021, 20.529], [8.232, 6.57, 22.683], [8.252, 7.636, 18.53], [3.018, 2.738, 20.058], [1.236, 4.041, 22.493], [6.282, 2.657, 19.998], [4.815, 7.93, 18.562], [1.85, 0.955, 15.716], [2.991, 6.505, 19.097], [1.211, 9.108, 20.322], [2.984, 1.64, 24.501], [2.982, 4.08, 24.451], [8.257, 5.029, 18.774], [4.749, 3.926, 20.362], [9.978, 1.641, 24.5], [2.984, 6.891, 24.501], [0.829, 0.308, 19.055], [1.97, 6.879, 14.996], [3.763, 5.93, 15.594], [1.411, 5.13, 18.81], [6.482, 9.331, 24.448], [8.233, 1.322, 22.674], [4.732, 6.569, 22.682], [10.431, 6.383, 16.822], [9.98, 0.205, 22.974], [2.949, 1.128, 18.746], [6.481, 6.888, 24.5], [9.982, 6.89, 24.499], [4.738, 9.294, 22.488], [4.73, 4.042, 22.492], [2.982, 0.205, 22.973], [3.014, 5.225, 20.893], [6.414, 5.123, 20.831], [1.231, 1.317, 22.69], [4.759, 9.049, 20.398], [4.734, 8.039, 24.073], [10.103, 5.108, 20.84], [2.983, 9.332, 24.442], [8.232, 2.789, 24.069], [6.557, 1.068, 18.849], [5.948, 5.588, 16.068], [8.232, 4.047, 22.487], [6.487, 1.638, 24.498], [8.232, 8.039, 24.074], [9.981, 4.082, 24.444], [6.485, 0.202, 22.972], [1.284, 7.938, 18.666], [5.877, 3.066, 15.456], [1.098, 7.932, 16.519], [8.14, 8.944, 20.389], [2.967, 4.222, 15.46], [1.232, 2.79, 24.077], [3.006, 7.948, 20.551], [2.983, 5.452, 22.978], [9.977, 9.332, 24.445], [3.039, 10.136, 17.232], [4.844, 4.23, 12.142], [0.627, 2.158, 14.769], [4.189, 2.326, 12.985], [3.79, 1.465, 15.32], [8.304, 3.683, 20.31], [4.524, 9.23, 12.846], [1.74, 2.041, 17.384], [4.599, 2.284, 17.824], [2.643, 8.325, 13.594], [9.981, 6.351, 18.975], [6.428, 7.335, 14.223], [6.52, 6.27, 18.936], [10.439, 2.616, 11.447], [0.72, 4.303, 16.039], [9.716, 0.044, 20.827], [4.146, 6.373, 13.567], [9.351, 3.277, 13.203], [6.604, 10.48, 20.755], [4.835, 10.478, 18.971], [8.418, 3.886, 15.668], [2.357, 5.193, 11.954]]}, "run_times": ["melt and quench of 2 cells with the learned potential PET-MAD, 64 runs (164 atoms): 2,017 to 5,329 s each on 4 vCPUs (AMD EPYC, Intel Xeon).", "r²SCAN relaxation, 128 runs (164 atoms): 129 to 757 s each on 16 vCPUs (AMD EPYC, Intel Xeon).", "HSE06 single point, 4 runs (164 atoms): 446 to 732 s each on 16 vCPUs (AMD EPYC, Intel Xeon)."]}